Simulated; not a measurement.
{"material": "Ni(111) on LiNbO₃(11−20) (lithium niobate structure)", "family": "metal films on oxides and halides", "design": {"metal": "Ni(111)", "substrate": "LiNbO3(11-20)"}, "interface": "Ni(111) on LiNbO₃(11−20) (lithium niobate structure)", "metal_structure": "fcc", "model": "A clean film on a clean face, at 0 K. It is strained to a common cell with at least six of its atoms to a layer, and never to a smaller one or a multiple of that, even where the two lattices match, so it usually meets the face at many different sites. The work of adhesion is the work to part them, or twice the metal's surface energy if that is less. The contact angle follows from it by the Young–Dupré equation.", "method": "r²SCAN+rVV10 with PAW at 450 eV, in the DFT code. The learned potential PET-MAD searched for the face's reconstruction and the film's placing, and DFT relaxed the lowest that it found, with the ceramic's lower half held and the film's outer layers rigid. There is no dipole correction. Each material's crystal and surface energy, and an insulator's band edges, were calculated once beforehand, and aren't among this design's timed runs.", "check_against_measurements": {"summary": "The work of adhesion was compared with published wetting, mostly read at second hand (Harding 1970, Ogino 1973, Li 1992, Gladkikh 2015, and others). Nearly all is of liquid drops, whose works were divided by 0.78, the median ratio of the liquids' measured tensions to the calculated surface energies. On 46 pairs, changes were 0.73 J/m² off, against 0.84 for predicting none, but changes of substrate alone were no better than predicting none, and Fe, Co and Ni on silica came out about 1 J/m² too low. So the least change is supported only for a change of metal. A single contact angle, fitted to all pairs, does better, at 0.60. Pairs that reacted in the laboratory were left out, though some are allowed here, such as Ti on MgO. The angle was not scored, and the height and the barrier are unchecked. Three pairs that were found later, on Y₂O₃ and BaTiO₃, were missed by 0.4 to 0.6 J/m², and leave those figures nearly as they are. Only 16 of the listed crystals were compared, so the rest are unchecked, as are films of Sb, Bi and compounds.", "properties": {"work of adhesion": {"bar": "missed, with an error in a change of 0.73 J/m² where at most 0.45 was allowed, and 73% of signs right where 80% were needed", "least_change_taken_as_resolved": "0.8 J/m²"}}, "failed": {"a work of adhesion's change between two substrates": "an error in a change of 0.68 J/m², against a bar of 0.45 and 0.60 for predicting no change"}}, "warnings": ["The pair was screened for reactions by a potential with no spin, which can miss this metal's.", "There is no Hubbard U, and no spin unless the metal is a magnet, so electrons that pass to the oxide's cations are poorly described."], "work_of_adhesion_J_per_m2": 1.34, "work_to_part_J_per_m2": 1.34, "work_to_part_before_sides_relax_J_per_m2": 2.54, "work_to_part_by_PET_MAD_J_per_m2": 1.06, "given_back_as_sides_relax_J_per_m2": {"film": 0.08, "ceramic": 1.13}, "contact_angle_degrees": 117, "metal_surface_energy_J_per_m2": 2.47, "ceramic_surface_energy_mean_of_both_faces_J_per_m2": 1.41, "first_layer_above_highest_ceramic_atom_angstrom": 1.38, "first_layer_to_nearest_ceramic_atom": {"Ni–O": {"least_angstrom": 1.88, "mean_angstrom": 2.25, "film_atoms": 15, "film_atoms_near_the_least": 11, "near_means_within_angstrom": 0.35}, "Ni–Li": {"least_angstrom": 2.63, "mean_angstrom": 3.18, "film_atoms": 15, "film_atoms_near_the_least": 5, "near_means_within_angstrom": 0.35}, "Ni–Nb": {"least_angstrom": 2.49, "mean_angstrom": 3.09, "film_atoms": 15, "film_atoms_near_the_least": 6, "near_means_within_angstrom": 0.35}}, "in_the_top_angstrom_of_a_cell_of_the_bare_face": "3 O, 2 Li and 2 Nb", "area_angstrom2": 81.8, "film_principal_strains": [0.0348, 0.0124], "angle_as_laid_between_film_shortest_in_plane_bond_and_face_shortest_repeat_degrees": 23.5, "k_mesh": [4, 3, 1], "electron_barrier_with_HSE06_edges_eV": 1.04, "ceramic_HSE06_gap_on_its_mesh_eV": 5.07, "barrier_range_over_the_middle_atoms_eV": 1.33, "barrier_definition": "The bulk's HSE06 conduction edge, lined up on the electrostatic potential at the slab's middle atoms, less the slab's r²SCAN+rVV10 Fermi level. The range is the span of those atoms' line-ups. That span is between single sites of a thin, relaxed slab, and isn't the mean's error. In 173 test designs the innermost atoms alone moved the mean by at most about 0.25 eV.", "bulk_HSE06_and_r2SCAN_edges_seconds_on_16_CPUs": 8, "crystals": ["LiNbO₃ is indexed in R3c, with a = 5.114 Å, c = 13.845 Å, as DFT relaxed it. It started from the Crystallography Open Database's entry 2101175, which PET-MAD relaxed first."], "structure_relaxed_by_PET_MAD": {"cell_angstrom": [[-7.495, 0.0, 0.0], [-1.03, -10.909, 0.0], [0.0, 0.0, 27.976]], "elements": ["O", "O", "O", "O", "O", "O", "Li", "Li", "Li", "Li", "Nb", "Nb", "Nb", "Nb", "O", "O", "O", "O", "O", "O", "O", "O", "O", "O", "O", "O", "Li", "Li", "Li", "Li", "Nb", "Nb", "Nb", "Nb", "O", "O", "O", "O", "O", "O", "O", "O", "O", "O", "O", "O", "Li", "Li", "Li", "Li", "Nb", "Nb", "Nb", "Nb", "O", "O", "O", "O", "O", "O", "O", "O", "O", "O", "O", "O", "Li", "Li", "Li", "Li", "Nb", "Nb", "Nb", "Nb", "O", "O", "O", "O", "O", "O", "Ni", "Ni", "Ni", "Ni", "Ni", "Ni", "Ni", "Ni", "Ni", "Ni", "Ni", "Ni", "Ni", "Ni", "Ni", "Ni", "Ni", "Ni", "Ni", "Ni", "Ni", "Ni", "Ni", "Ni", "Ni", "Ni", "Ni", "Ni", "Ni", "Ni", "Ni", "Ni", "Ni", "Ni", "Ni", "Ni", "Ni", "Ni", "Ni", "Ni", "Ni", "Ni", "Ni", "Ni", "Ni", "Ni", "Ni", "Ni", "Ni", "Ni", "Ni", "Ni", "Ni", "Ni", "Ni", "Ni", "Ni", "Ni", "Ni", "Ni"], "positions_angstrom": [[-5.148, -4.038, 5.5], [-5.663, -9.493, 5.5], [-1.636, -0.36, 5.59], [-2.151, -5.815, 5.59], [-7.332, -2.372, 5.725], [-7.847, -7.826, 5.725], [-7.872, -4.988, 6.167], [-8.387, -10.443, 6.167], [-4.017, -5.349, 6.216], [-4.532, -10.804, 6.216], [-1.603, -1.906, 6.498], [-2.118, -7.36, 6.498], [-5.532, -2.584, 6.416], [-6.047, -8.039, 6.416], [-3.589, -1.994, 6.51], [-4.104, -7.449, 6.51], [-5.825, -0.501, 7.259], [-6.34, -5.956, 7.259], [-1.396, -3.874, 7.388], [-1.911, -9.328, 7.388], [-1.102, -1.205, 8.132], [-1.617, -6.659, 8.132], [-5.934, -3.222, 8.112], [-6.449, -8.677, 8.112], [-3.88, -4.878, 8.302], [-4.396, -10.332, 8.302], [-4.112, -2.791, 9.195], [-4.627, -8.245, 9.195], [-7.661, -2.682, 9.07], [-8.176, -8.136, 9.07], [-5.894, -5.2, 8.887], [-6.409, -10.655, 8.887], [-2.092, -4.782, 8.903], [-2.608, -10.237, 8.903], [-7.602, -4.854, 9.646], [-8.118, -10.308, 9.646], [-2.247, -3.182, 9.888], [-2.762, -8.636, 9.888], [-4.833, -1.161, 9.973], [-5.348, -6.616, 9.973], [-5.104, -3.875, 10.586], [-5.614, -9.341, 10.572], [-1.939, -0.443, 10.656], [-2.503, -5.872, 10.643], [-7.335, -2.124, 10.922], [-7.874, -7.616, 10.929], [-8.039, -5.276, 11.533], [-8.588, -10.776, 11.481], [-4.269, -5.431, 11.45], [-3.706, 0.017, 11.447], [-1.835, -2.194, 11.574], [-2.355, -7.521, 11.596], [-5.595, -2.373, 11.56], [-6.113, -7.854, 11.547], [-3.618, -2.05, 12.174], [-4.146, -7.484, 12.199], [-5.802, -0.453, 12.532], [-6.336, -5.88, 12.444], [-1.371, -3.807, 12.536], [-1.954, -9.226, 12.615], [-1.123, -1.072, 13.196], [-1.639, -6.529, 13.163], [-5.955, -3.148, 13.264], [-6.428, -8.622, 13.237], [-3.905, -4.886, 13.597], [-4.41, -10.2, 13.527], [-3.92, -2.668, 13.964], [-4.579, -8.076, 14.026], [-7.811, -2.659, 14.037], [-8.178, -8.083, 13.974], [-5.77, -5.08, 14.009], [-6.326, -10.561, 14.127], [-2.017, -4.902, 14.314], [-2.597, -10.361, 14.059], [-7.532, -4.585, 14.882], [-8.125, -10.006, 14.657], [-2.243, -3.064, 14.77], [-2.968, -8.561, 15.256], [-4.572, -1.223, 15.007], [-5.738, -6.712, 15.06], [-9.243, -12.099, 16.583], [-10.521, -14.205, 16.576], [-8.108, -5.56, 16.494], [-9.265, -7.696, 16.494], [-10.503, -9.984, 16.539], [-11.786, -12.04, 16.485], [-12.969, -14.355, 16.653], [-10.559, -5.548, 16.578], [-11.725, -7.796, 16.602], [-13.002, -9.903, 16.664], [-6.759, -12.142, 16.502], [-7.927, -14.34, 16.525], [-12.973, -5.61, 16.614], [-6.721, -7.745, 16.496], [-7.964, -9.932, 16.514], [-7.972, -11.373, 18.496], [-9.191, -13.561, 18.515], [-6.836, -4.846, 18.528], [-8.06, -6.995, 18.449], [-9.248, -9.19, 18.52], [-10.505, -11.371, 18.482], [-11.695, -13.536, 18.548], [-9.335, -4.809, 18.521], [-10.525, -7.003, 18.548], [-11.737, -9.196, 18.573], [-12.991, -11.382, 18.546], [-6.732, -13.555, 18.51], [-11.848, -4.836, 18.554], [-13.02, -7.053, 18.543], [-6.797, -9.163, 18.508], [-6.717, -10.634, 20.475], [-7.922, -12.816, 20.475], [-5.599, -4.089, 20.475], [-6.804, -6.271, 20.475], [-8.01, -8.452, 20.475], [-9.215, -10.634, 20.475], [-10.42, -12.816, 20.475], [-8.097, -4.089, 20.475], [-9.303, -6.271, 20.475], [-10.508, -8.452, 20.475], [-11.713, -10.634, 20.475], [-12.919, -12.816, 20.475], [-10.596, -4.089, 20.475], [-11.801, -6.271, 20.475], [-13.006, -8.452, 20.475], [-9.186, -12.089, 22.476], [-10.391, -14.271, 22.476], [-8.068, -5.543, 22.476], [-9.273, -7.725, 22.476], [-10.479, -9.907, 22.476], [-11.684, -12.089, 22.476], [-12.89, -14.271, 22.476], [-10.566, -5.543, 22.476], [-11.772, -7.725, 22.476], [-12.977, -9.907, 22.476], [-6.688, -12.089, 22.476], [-7.893, -14.271, 22.476], [-13.065, -5.543, 22.476], [-6.775, -7.725, 22.476], [-7.98, -9.907, 22.476]]}, "structure_relaxed_by_DFT": {"cell_angstrom": [[-7.495, 0.0, 0.0], [-1.03, -10.909, 0.0], [0.0, 0.0, 27.976]], "elements": ["O", "O", "O", "O", "O", "O", "Li", "Li", "Li", "Li", "Nb", "Nb", "Nb", "Nb", "O", "O", "O", "O", "O", "O", "O", "O", "O", "O", "O", "O", "Li", "Li", "Li", "Li", "Nb", "Nb", "Nb", "Nb", "O", "O", "O", "O", "O", "O", "O", "O", "O", "O", "O", "O", "Li", "Li", "Li", "Li", "Nb", "Nb", "Nb", "Nb", "O", "O", "O", "O", "O", "O", "O", "O", "O", "O", "O", "O", "Li", "Li", "Li", "Li", "Nb", "Nb", "Nb", "Nb", "O", "O", "O", "O", "O", "O", "Ni", "Ni", "Ni", "Ni", "Ni", "Ni", "Ni", "Ni", "Ni", "Ni", "Ni", "Ni", "Ni", "Ni", "Ni", "Ni", "Ni", "Ni", "Ni", "Ni", "Ni", "Ni", "Ni", "Ni", "Ni", "Ni", "Ni", "Ni", "Ni", "Ni", "Ni", "Ni", "Ni", "Ni", "Ni", "Ni", "Ni", "Ni", "Ni", "Ni", "Ni", "Ni", "Ni", "Ni", "Ni", "Ni", "Ni", "Ni", "Ni", "Ni", "Ni", "Ni", "Ni", "Ni", "Ni", "Ni", "Ni", "Ni", "Ni", "Ni"], "positions_angstrom": [[-5.148, -4.038, 5.5], [-5.663, -9.493, 5.5], [-1.636, -0.36, 5.59], [-2.151, -5.815, 5.59], [-7.332, -2.372, 5.725], [-7.847, -7.826, 5.725], [-7.872, -4.988, 6.167], [-8.387, -10.443, 6.167], [-4.017, -5.349, 6.216], [-4.532, -10.804, 6.216], [-1.603, -1.906, 6.498], [-2.118, -7.36, 6.498], [-5.532, -2.584, 6.416], [-6.047, -8.039, 6.416], [-3.589, -1.994, 6.51], [-4.104, -7.449, 6.51], [-5.825, -0.501, 7.259], [-6.34, -5.956, 7.259], [-1.396, -3.874, 7.388], [-1.911, -9.328, 7.388], [-1.102, -1.205, 8.132], [-1.617, -6.659, 8.132], [-5.934, -3.222, 8.112], [-6.449, -8.677, 8.112], [-3.88, -4.878, 8.302], [-4.396, -10.332, 8.302], [-4.112, -2.791, 9.195], [-4.627, -8.245, 9.195], [-7.661, -2.682, 9.07], [-8.176, -8.136, 9.07], [-5.894, -5.2, 8.887], [-6.409, -10.655, 8.887], [-2.092, -4.782, 8.903], [-2.608, -10.237, 8.903], [-7.602, -4.854, 9.646], [-8.118, -10.308, 9.646], [-2.247, -3.182, 9.888], [-2.762, -8.636, 9.888], [-4.833, -1.161, 9.973], [-5.348, -6.616, 9.973], [-5.115, -3.875, 10.561], [-5.618, -9.342, 10.547], [-1.932, -0.426, 10.615], [-2.487, -5.874, 10.624], [-7.337, -2.115, 10.891], [-7.875, -7.622, 10.914], [-8.055, -5.28, 11.541], [-8.587, -10.782, 11.489], [-4.246, -5.396, 11.462], [-3.68, 0.038, 11.434], [-1.833, -2.202, 11.596], [-2.356, -7.533, 11.61], [-5.613, -2.372, 11.559], [-6.121, -7.856, 11.546], [-3.63, -2.063, 12.156], [-4.151, -7.491, 12.185], [-5.8, -0.458, 12.49], [-6.344, -5.896, 12.402], [-1.36, -3.794, 12.482], [-1.937, -9.228, 12.586], [-1.132, -1.084, 13.168], [-1.64, -6.537, 13.157], [-5.982, -3.156, 13.245], [-6.426, -8.639, 13.221], [-3.93, -4.899, 13.54], [-4.398, -10.223, 13.491], [-3.928, -2.711, 13.932], [-4.582, -8.095, 14.019], [-7.88, -2.698, 14.028], [-8.167, -8.091, 13.984], [-5.803, -5.095, 13.978], [-6.286, -10.595, 14.097], [-2.091, -4.952, 14.362], [-2.572, -10.353, 14.069], [-7.568, -4.613, 14.841], [-8.106, -10.062, 14.61], [-2.258, -3.118, 14.742], [-2.965, -8.58, 15.179], [-4.577, -1.256, 14.958], [-5.786, -6.709, 15.003], [-9.243, -12.088, 16.597], [-10.489, -14.207, 16.593], [-8.089, -5.58, 16.523], [-9.253, -7.704, 16.494], [-10.509, -9.98, 16.538], [-11.757, -12.041, 16.481], [-12.96, -14.365, 16.639], [-10.551, -5.543, 16.582], [-11.714, -7.782, 16.603], [-13.01, -9.88, 16.65], [-6.747, -12.152, 16.519], [-7.927, -14.344, 16.526], [-12.95, -5.625, 16.613], [-6.734, -7.718, 16.505], [-7.947, -9.934, 16.512], [-7.963, -11.376, 18.516], [-9.166, -13.546, 18.526], [-6.824, -4.848, 18.543], [-8.044, -7.002, 18.483], [-9.235, -9.183, 18.522], [-10.485, -11.366, 18.499], [-11.688, -13.528, 18.553], [-9.315, -4.816, 18.542], [-10.518, -7.014, 18.558], [-11.728, -9.196, 18.575], [-12.97, -11.372, 18.548], [-6.698, -13.559, 18.513], [-11.827, -4.818, 18.558], [-13.003, -7.044, 18.554], [-6.764, -9.17, 18.514], [-6.702, -10.634, 20.505], [-7.907, -12.816, 20.505], [-5.584, -4.088, 20.505], [-6.789, -6.27, 20.505], [-7.994, -8.452, 20.505], [-9.2, -10.634, 20.505], [-10.405, -12.816, 20.505], [-8.082, -4.088, 20.505], [-9.287, -6.27, 20.505], [-10.493, -8.452, 20.505], [-11.698, -10.634, 20.505], [-12.904, -12.816, 20.505], [-10.58, -4.088, 20.505], [-11.786, -6.27, 20.505], [-12.991, -8.452, 20.505], [-9.171, -12.088, 22.506], [-10.376, -14.27, 22.506], [-8.053, -5.543, 22.506], [-9.258, -7.725, 22.506], [-10.464, -9.907, 22.506], [-11.669, -12.088, 22.506], [-12.874, -14.27, 22.506], [-10.551, -5.543, 22.506], [-11.757, -7.725, 22.506], [-12.962, -9.907, 22.506], [-6.672, -12.088, 22.506], [-7.878, -14.27, 22.506], [-13.05, -5.543, 22.506], [-6.76, -7.725, 22.506], [-7.965, -9.907, 22.506]]}, "run_times": ["search of a film's placings with PET-MAD (140 atoms): 204 s on 16 vCPUs (AMD EPYC).", "r²SCAN+rVV10 relaxation of a slab (140 atoms): 758 s on 60 vCPUs (AMD EPYC).", "r²SCAN+rVV10 relaxation of a slab, 4 runs (60 to 80 atoms): 72 to 688 s each on 16 vCPUs (AMD EPYC).", "r²SCAN+rVV10 levels of a slab (140 atoms): 274 s on 60 vCPUs (AMD EPYC)."]}